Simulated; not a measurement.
{"formula": "ScCu2", "space_group": "I4/mmm", "property": "an error bar on a formation energy", "method": {"name": "BEEF-vdW's ensemble, starting from the crystal as relaxed in r²SCAN", "program": "VASP 6.6.1", "settings": {"compare": "elements"}, "run_in": "BEEF-vdW", "as_run": ["Energies in BEEF-vdW, by VASP. Each spread is one standard deviation over its ensemble of functionals, with the structures and densities held.", "The crystal was relaxed again in BEEF-vdW, without spin, as its ground state had no moments, and its volume grew by 4.9%."], "by_quantity": ["formation energy: BEEF-vdW, with its ensemble's spread"], "in_general": "The crystal, its elements and competing phases are relaxed in BEEF-vdW, which has an ensemble of variants (Wellendorff et al., 2012). All variants are GGAs with the same dispersion, so their spread misses shared errors. Of our 124 nonmagnetic compounds, 65% had a measured enthalpy within one spread. BEEF-vdW's formation enthalpies averaged 0.18 eV per atom too shallow for insulators, 0.12 for carbides, nitrides and borides, and about right for intermetallics. VASP gives the energies, their parts, forces and stresses, and ASE makes the ensemble's members from the parts. Our own scripts step the structures to their minima, take differences between phases, and work out the members' spread and shares."}, "notes": ["Energies in BEEF-vdW, by VASP. Each spread is one standard deviation over its ensemble of functionals, with the structures and densities held.", "It wasn't set against any competing phase."], "values": {"formation_energy_in_BEEF-vdW_in_eV_per_atom": -0.272, "spread_of_the_formation_energy_over_BEEF-vdW's_ensemble_in_eV_per_atom": 0.062}, "structure": {"cell": {"a": 3.269, "c": 8.327}, "sites": [["Sc", "2a", 0, 0, 0], ["Cu", "4e", 0, 0, 0.3253]], "relaxed_in": "r²SCAN", "starting_structure": "a calculated one from the Materials Project"}, "notes_on_the_results": {"notes": ["The crystal was relaxed again in BEEF-vdW, without spin, as its ground state had no moments, and its volume grew by 4.9%.", "Formation energy: −0.272 eV per atom, with a spread of 0.062, from hcp Sc (space group P6_3/mmc, ferromagnetic in BEEF-vdW, unlike the real metal) and fcc Cu (space group Fm-3m)."], "on_the_method": {"uncertainty_of_the_calculation": {"formation energy": "0.06 eV per atom"}}}, "run_times": {"this_calculation": ["VASP, BEEF-vdW single point (3 atoms, 128 k-points, light settings): 12 s on 16 vCPUs (Intel Xeon).", "The learned potential PET-OMat, finite-difference Hessian to precondition DFT's relaxation, 2 runs (3 atoms): 8 to 9 s each on 4 vCPUs (Intel Xeon).", "VASP, BEEF-vdW relaxation, 2 runs (3 atoms): 58 s (512 k-points, 4 steps) and 1.8 min (2,304 k-points, 3 steps) on 16 vCPUs (Intel Xeon).", "VASP, BEEF-vdW single point with its error ensemble, 3 runs: from 12 s (1 atom, 20×20×20 k-mesh) to 95 s (2 atoms, 2,560 k-points, spin-polarised) on 16 vCPUs (AMD EPYC), summing to 3.1 min.", "Together these used 98 vCPU-minutes."]}}